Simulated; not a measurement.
{"formula": "InGaO3", "space_group": "R-3", "property": "phonon spectrum", "method": {"name": "harmonic phonons by finite displacements in r²SCAN", "program": "The DFT code for the forces and phonopy 4.13 for the interpolation, with our own scripts for the force constants and sums", "known_error": "In our tests of r²SCAN on insulators without moments, the highest optical frequency at Γ, without any longitudinal shift, was typically 1.3% from the measured one (91 crystals) and the entropy at 298 K 1.2% (62), with nine in ten within about 6 and 4%, but one soft polar mode was 30% too low."}, "notes": ["The force constants are from frozen waves at 8 distinct wavevectors, on a superlattice that is at least 15 Å across.", "The LO–TO splitting is from Born charges and ε∞ found by perturbation theory with r²SCAN.", "The sums over the modes are given whether or not the crystal survives to each temperature, and leave out anharmonicity and thermal expansion.", "An instability between the calculated wavevectors could be missed, as could a weak one to a uniform strain.", "The Debye temperature is that of a Debye spectrum with the same mean frequency, and can lie far from the usual one, which rests on the sound waves.", "The dispersion's lines are in the reciprocal axes of the conventional cell, and run from Γ up to the wave that doubles the primitive cell. A point with * is interpolated, which is least sure for the lowest branches, and can make a real mode imaginary. At ζ = 0 the longitudinal modes have their shift for that direction.", "Wavevectors q are in the reciprocal axes of the conventional cell.", "The remaining notes are on the crystal's structure and ground state.", "The gap of an oxide of Zn, Cd, In or tetravalent Sn in r²SCAN is often half the real one."], "values": {"has_imaginary_modes": false, "highest_frequency_cm-1": 666, "optical_frequencies_at_gamma_cm-1": [137, 194, 194, 194, 194, 194, 241, 262, 262, 298, 298, 307, 307, 313, 389, 389, 420, 435, 435, 505, 522, 522, 528, 586, 638, 638, 660], "frequencies_at_zone_boundary_cm-1": {"q = (1/2, 0, 1/2)": [95, 101, 113, 116, 146, 156, 212, 217, 231, 234, 246, 267, 284, 289, 323, 338, 380, 391, 418, 430, 448, 453, 501, 504, 543, 549, 633, 646, 649, 660], "q = (0, 1/2, 1)": [98, 116, 117, 136, 144, 161, 172, 188, 216, 224, 267, 282, 298, 328, 332, 346, 360, 367, 395, 436, 462, 476, 513, 533, 548, 560, 586, 644, 650, 660], "q = (0, 0, 3/2)": [106, 106, 113, 119, 119, 165, 206, 221, 221, 222, 269, 269, 317, 317, 322, 322, 407, 408, 408, 409, 409, 423, 550, 559, 559, 566, 614, 614, 642, 666]}, "dispersion_cm-1": {"(ζ, 0, 0)": {"ζ = 0": [0, 0, 0, 137, 194, 194, 194, 194, 194, 241, 262, 262, 298, 298, 307, 313, 348, 389, 389, 421, 435, 505, 516, 522, 528, 586, 638, 638, 646, 660], "ζ = 3/4": [80, 100, 115, 130, 156, 173, 180, 196, 217, 240, 266, 277, 300, 311, 313, 341, 372, 384, 407, 427, 447, 485, 504, 534, 542, 564, 608, 633, 653, 662], "ζ = 3/2": [98, 116, 117, 136, 144, 161, 172, 188, 216, 224, 267, 282, 298, 328, 332, 346, 360, 367, 395, 436, 462, 476, 513, 533, 548, 560, 586, 644, 650, 660]}, "(ζ, ζ, 0)": {"ζ = 0": [0, 0, 0, 137, 194, 194, 194, 194, 194, 241, 262, 262, 298, 298, 307, 313, 348, 389, 389, 421, 435, 505, 516, 522, 528, 586, 638, 638, 646, 660], "ζ = 1/3*": [90, 113, 114, 134, 139, 154, 175, 198, 225, 257, 263, 276, 285, 305, 313, 347, 362, 385, 421, 438, 441, 455, 508, 517, 537, 557, 613, 647, 652, 658], "ζ = 1/2": [98, 116, 117, 136, 144, 161, 172, 188, 216, 224, 267, 282, 298, 328, 332, 346, 360, 367, 395, 436, 462, 476, 513, 533, 548, 560, 586, 644, 650, 660]}, "(0, 0, ζ)": {"ζ = 0": [0, 0, 0, 137, 194, 194, 194, 194, 194, 262, 262, 278, 298, 298, 307, 307, 389, 389, 420, 421, 435, 435, 522, 522, 528, 581, 638, 638, 644, 660], "ζ = 3/4*": [57, 57, 108, 131, 160, 160, 190, 214, 214, 263, 266, 266, 298, 298, 323, 323, 390, 390, 411, 423, 433, 433, 536, 536, 538, 574, 628, 628, 642, 664], "ζ = 3/2": [106, 106, 113, 119, 119, 165, 206, 221, 221, 222, 269, 269, 317, 317, 322, 322, 407, 408, 408, 409, 409, 423, 550, 559, 559, 566, 614, 614, 642, 666]}}, "density_of_states": {"bin_width_cm-1": 40, "percent_of_modes": [0, 1, 9, 7, 8, 6, 8, 9, 6, 7, 6, 6, 6, 7, 3, 4, 9]}, "mean_frequency_cm-1": 353, "mean_frequency_by_element_cm-1": {"In": 177, "Ga": 228, "O": 453}, "debye_temperature_of_the_mean_frequency_K": 677, "widest_gap_cm-1": 0, "zero_point_energy_meV_per_atom": 65.6, "vibrational_free_energy_meV_per_atom": {"50 K": 65, "100 K": 64, "200 K": 56, "298 K": 40, "600 K": -44, "1000 K": -212}, "vibrational_entropy_J_per_K_mol_atoms": {"50 K": 1.0, "100 K": 4.1, "200 K": 11.9, "298 K": 18.8, "600 K": 33.8, "1000 K": 46.0}, "isochoric_heat_capacity_J_per_K_mol_atoms": {"50 K": 2.4, "100 K": 7.4, "200 K": 15.1, "298 K": 19.2, "600 K": 23.2, "1000 K": 24.3}, "isochoric_specific_heat_at_298_K_J_per_g_K": 0.414, "mean_on_site_force_constant_N_per_m": {"In": 278, "Ga": 254, "O": 212}, "rms_displacement_along_one_axis_at_298_K_Å": {"In": 0.064, "Ga": 0.063, "O": 0.071}, "rms_displacement_along_one_axis_at_0_K_Å": {"In": 0.032, "Ga": 0.036, "O": 0.052}, "rms_displacement_by_axis_at_298_K_Å": {"In": {"c": 0.066, "perpendicular to c": 0.062}, "Ga": {"c": 0.066, "perpendicular to c": 0.061}, "O": {"c": 0.075, "perpendicular to c": 0.069}}}, "structure": {"cell": {"a": 5.226, "c": 14.113}, "sites": [["In", "6c", 0, 0, 0.1382], ["Ga", "6c", 0, 0, 0.3504], ["O", "18f", 0.0223, 0.3797, 0.9216]], "relaxed_in": "r²SCAN", "starting_structure": "a calculated one from the Alexandria database"}, "ground_state": {"method": "r²SCAN", "program": "dft", "energy_above_hull_meV_per_atom": 44, "magnetic_order": "none"}, "notes_on_the_results": {"notes": ["The optical frequencies at Γ are without the shift of the longitudinal modes, which takes none above the highest.", "The zone's boundary is listed only where a wave doubles the cell. The softest mode there has 73% of its kinetic energy on In and 18% on Ga. In moves furthest.", "The spectrum has no gap wider than 6 cm⁻¹.", "The remaining notes are on the crystal's structure and ground state.", "The crystal lies 44 meV per atom above another structure of this formula, a measured one (COD 4031807) in space group P6_3/mmc."]}, "run_times": {"this_property": ["r²SCAN single point, 11 runs (10 atoms, 256 k-points): 7 to 25 s each on 4 vCPUs (AMD EPYC), summing to 3.5 min.", "r²SCAN single point, 97 runs: from 10 s (20 atoms, 128 k-points) to 32 s (40 atoms, 64 k-points) on 16 vCPUs (AMD EPYC), summing to 34 min.", "r²SCAN DFPT permittivity and Born charges with their ground state (10 atoms, 5×5×5 k-mesh, further k-points of its own for the field's response): 16 s on 16 vCPUs (AMD EPYC).", "phonopy, phonon spectrum and thermal properties from given force constants (10 atoms): 6 s on 4 vCPUs (AMD EPYC).", "phonopy, phonon density of states from given force constants (10 atoms): 4 s on 4 vCPUs (AMD EPYC).", "phonopy, phonon dispersion from given force constants (10 atoms): 2 s on 4 vCPUs (AMD EPYC).", "Together these used 9.4 vCPU-hours."]}}